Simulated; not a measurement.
{"formula": "CaBiGaB2O7", "space_group": "Cmm2", "property": "dielectric response", "method": {"name": "r²SCAN perturbation theory, at 0 K", "program": "dft", "known_error": "In our tests of r²SCAN on salts of Pb or Bi, without spin–orbit coupling, the static permittivity was typically 17% from the measured one and up to 68% (12 crystals), and no electronic permittivity under 10 was compared with a measurement."}, "notes": ["r²SCAN can greatly overstate the polar distortion of a salt of Pb or Bi, and the frequencies and the static permittivity may then be well off.", "The indices and the reflectance, at normal incidence, hold well below the gap and above the vibrations, and the polarisability is by Clausius and Mossotti's relation. A single permittivity is a mean over directions, and the single index and the reflectance follow from the mean electronic permittivity. The principal indices are listed lowest first, and the birefringence is their spread.", "Tensors have x along a and y in the plane of a and b, and a Born tensor is that of the atom at its site's listed position, with a row for each direction of the field. An element's sites are numbered in the structure's order.", "The listed frequencies are harmonic, at Γ and transverse, with each degenerate set given once. Stability away from Γ wasn't calculated.", "The static permittivity is for a cell that keeps its shape, so it leaves out any part from a piezoelectric strain.", "The remaining notes are on the crystal's structure and ground state.", "With spin–orbit coupling a gap in r²SCAN is usually too narrow, so it needn't be nearer the real one than the gap without."], "values": {"static_permittivity": 20.3, "electronic_permittivity": 3.91, "ionic_permittivity": 16.4, "refractive_index": 1.98, "principal_refractive_indices": [1.928, 1.995, 2.007], "birefringence": 0.079, "reflectance_below_the_gap": 0.108, "electronic_polarisability_Å3_per_formula_unit": 15.5, "static_permittivity_tensor": [[31.5, 0, 0], [0, 13.5, 0], [0, 0, 16.0]], "electronic_permittivity_tensor": [[4.03, 0, 0], [0, 3.72, 0], [0, 0, 3.98]], "born_charges_e": [{"site": "Ca", "mean": 2.53, "tensor": [[2.5, 0, 0], [0, 2.82, -0.2], [0, -0.27, 2.27]]}, {"site": "Bi", "mean": 4.51, "tensor": [[5.01, 0, -0.37], [0, 3.75, 0], [-0.55, 0, 4.78]]}, {"site": "Ga", "mean": 3.01, "tensor": [[2.74, -0.63, 0], [-0.54, 3.51, 0], [0, 0, 2.77]]}, {"site": "B1", "mean": 2.68, "tensor": [[2.81, 0, 0.48], [0, 2.11, 0], [-0.24, 0, 3.12]]}, {"site": "B2", "mean": 2.49, "tensor": [[2.42, 0, 0], [0, 1.82, -0.36], [0, 0.46, 3.23]]}, {"site": "O1", "mean": -2.26, "tensor": [[-3.66, 0, 0], [0, -1.29, 0], [0, 0, -1.82]]}, {"site": "O2", "mean": -2.26, "tensor": [[-2.13, 0, 0], [0, -2.36, 0], [0, 0, -2.3]]}, {"site": "O3", "mean": -2.18, "tensor": [[-2.28, 0, -0.74], [0, -1.35, 0], [-0.57, 0, -2.91]]}, {"site": "O4", "mean": -2.21, "tensor": [[-1.93, 0, 0], [0, -1.76, 0.23], [0, 0.25, -2.95]]}, {"site": "O5", "mean": -2.13, "tensor": [[-2.23, 0.41, -0.19], [0.36, -2.1, -0.2], [-0.1, -0.38, -2.04]]}, {"site": "O6", "mean": -2.16, "tensor": [[-1.96, 0.06, 0.47], [0.15, -2.44, -0.32], [0.51, -0.3, -2.08]]}], "infrared_active_frequencies_cm-1": [51, 102, 108, 117, 139, 153, 160, 174, 191, 192, 210, 230, 236, 240, 245, 261, 264, 266, 268, 285, 301, 325, 330, 345, 361, 385, 390, 416, 416, 452, 512, 522, 544, 554, 617, 619, 651, 655, 696, 696, 719, 734, 737, 749, 767, 768, 777, 781, 887, 919, 953, 986, 1055, 1058, 1072, 1093], "permittivity_that_each_adds": [4.35, 1.23, 1.33, 0.16, 0.44, 0.88, 0.44, 0.62, 2.06, 0.33, 0.41, 0.03, 0.02, 0.33, 0.02, 0.12, 0.05, 0.04, 0.33, 0.19, 0.64, 0.28, 0.11, 0.13, 0.0, 0.13, 0.2, 0.0, 0.07, 0.0, 0.0, 0.0, 0.02, 0.03, 0.0, 0.0, 0.03, 0.0, 0.28, 0.18, 0.03, 0.14, 0.0, 0.07, 0.1, 0.0, 0.12, 0.0, 0.02, 0.09, 0.01, 0.0, 0.0, 0.07, 0.11, 0.15], "other_optical_frequencies_cm-1": [64, 144, 180, 200, 230, 333, 353, 507, 528, 620, 629, 737, 878], "highest_polar_longitudinal_frequency_cm-1": 1213}, "structure": {"cell": {"a": 10.483, "b": 10.482, "c": 4.794}, "sites": [["Ca", "4e", 0, 0.1622, 0], ["Bi", "4d", 0.3326, 0, 0.0084], ["Ga", "4c", 0.25, 0.25, 0.5054], ["B", "4d", 0.1311, 0, 0.4488], ["B", "4e", 0, 0.3646, 0.5611], ["O", "2a", 0, 0, 0.3476], ["O", "2b", 0, 0.5, 0.6568], ["O", "4d", 0.1448, 0, 0.7445], ["O", "4e", 0, 0.3501, 0.2695], ["O", "8f", 0.1146, 0.3068, 0.7131], ["O", "8f", 0.1923, 0.1141, 0.2986]], "relaxed_in": "r²SCAN", "starting_structure": "a calculated one from the Materials Project"}, "ground_state": {"method": "r²SCAN", "program": "dft", "energy_above_hull_meV_per_atom": 2, "magnetic_order": "none"}, "notes_on_the_results": {"notes": ["Of the 16.4 that the ions add to the mean permittivity, 4.35 comes from the vibration at 51 cm⁻¹ (kinetic energy 85% Bi and 12% O), 2.06 from that at 191 cm⁻¹ (55% O and 28% Ga) and 1.33 from that at 108 cm⁻¹ (44% Bi, 32% Ga and 20% O). The polar vibrations' mean frequency, weighted by what each adds and taken over inverse squares, is 88 cm⁻¹.", "The lowest optical vibration's kinetic energy is 85% Bi and 12% O, and the highest one's 73% B and 27% O.", "The remaining notes are on the crystal's structure and ground state.", "Without spin–orbit coupling, a wide gap in r²SCAN of an oxide of Bi is typically within about 10% of the measured edge of absorption."]}, "run_times": {"this_property": ["r²SCAN DFPT Γ-point phonons, permittivity and Born charges with their ground state (24 atoms, 45 k-points, further k-points of its own for the field's response): 57 s on 16 vCPUs (AMD EPYC)."]}}